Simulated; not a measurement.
{"formula": "Ba2SrSbO6", "space_group": "R-3", "property": "electric field gradients and quadrupole couplings", "method": {"name": "r²SCAN", "program": "dft", "known_error": "In our tests on 74 crystals, none a known magnet or with a U, 83 quadrupole couplings lay typically 10% from the measured ones, but small ones can be far off, and in four salts with nearly degenerate d orbitals Fe's Mössbauer splittings were mostly 1.6 to 3 times too large."}, "notes": ["The gradients are for atoms at rest. Vzz is the tensor's principal value of largest size. A coupling is the size of eQVzz/h, for the isotope's tabulated quadrupole moment Q (Stone, IAEA, INDC(NDS)-0833, 2021).", "Spin–orbit coupling is left out, which can move the gradients at and beside Sb. In our tests it moved some heavy elements' by next to nothing, and Bi's in Bi₂Se₃ by over half.", "The gradients are those of the magnetic state, whose order, uneven filling of the orbitals or slight distortion can give a site a gradient or an asymmetry that the structure's symmetry forbids. Where it makes a site's atoms differ, the largest is given. An NQR line leaves out the hyperfine field of that order, which would split it.", "The remaining notes are on the crystal's structure and ground state.", "r²SCAN can give a metal moments that are too large, or that the real one lacks, and can choose the wrong order."], "caution": "Some of these results are doubtful; see the notes after them.", "structure": {"cell": {"a": 6.194, "c": 14.769}, "sites": [["Ba", "6c", 0, 0, 0.2535], ["Sr", "3a", 0, 0, 0], ["Sb", "3b", 0, 0, 0.5], ["O", "18f", 0.0388, 0.4586, 0.244]], "relaxed_in": "r²SCAN", "starting_structure": "a calculated one from the Alexandria database"}, "values": {"sites": {"Ba": {"Vzz_1e21_V_per_m2": 4.05, "asymmetry": 0.0, "isotope": "137Ba", "quadrupole_coupling_size_MHz": 23.1, "highest_NQR_line_MHz": 11.6}, "Sr": {"Vzz_1e21_V_per_m2": 2.88, "asymmetry": 0.0, "isotope": "87Sr", "quadrupole_coupling_size_MHz": 21.2, "highest_NQR_line_MHz": 3.54}, "Sb": {"Vzz_1e21_V_per_m2": 0.22, "asymmetry": 0.0, "Vzz_axis": "along c", "isotope": "121Sb", "quadrupole_coupling_size_MHz": 2.84, "highest_NQR_line_MHz": 0.852}, "O": {"Vzz_1e21_V_per_m2": 4.01, "asymmetry": 0.41, "isotope": "17O", "quadrupole_coupling_size_MHz": 2.48, "highest_NQR_line_MHz": 0.721}}}, "ground_state": {"method": "r²SCAN", "program": "dft", "energy_above_hull_meV_per_atom": 46, "magnetic_order": "ferromagnetic", "kind_of_order_is_decided_in_this_method": false}, "notes_on_the_results": {"notes": ["By Löwdin's projections, Sb's p orbital along the axis of Vzz holds 0.60 electrons, and the two across it 0.60 each on average. These counts move charge from anions to cations, so they compare only between sites with like neighbours, and to about 0.03 electron. In our tests an imbalance of under 0.2 electron followed the gradient poorly.", "At Ba, Sr and O, a coarser mesh of k-points may change the gradient by up to a quarter, or by 0.04 × 10²¹ V/m² where it is small.", "The remaining notes are on the crystal's structure and ground state.", "The crystal's carriers and moments are those of holes in its anions' p bands. A functional without exact exchange spreads such holes too far, and so can a hybrid on the same symmetric structure. A real crystal would probably trap them, on single anions or in bonds between two, and not be a magnetic metal."]}, "run_times": {"this_property": ["r²SCAN single point with electric field gradients, 2 runs (10 atoms, spin-polarised): 38 s (11×11×11 k-mesh) and 79 s (14×14×14 k-mesh) on 16 vCPUs (AMD EPYC).", "r²SCAN single point (10 atoms, 8×8×8 k-mesh, spin-polarised): 29 s on 16 vCPUs (AMD EPYC).", "Together these used 39 vCPU-minutes."]}}